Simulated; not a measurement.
{"formula": "Sr10Mg2Fe3Mo5O30", "space_group": "P-1", "property": "band gap", "method": {"name": "HSE06, without phonons or spin–orbit coupling", "program": "dft", "known_error": "In our tests on 44 magnetic insulators of 3d metals, HSE06 missed the measured gap, mostly an edge of absorption, by 0.7 eV on average, and was usually too wide."}, "notes": ["An atomic sphere holds only a third to three quarters of a 4d or 5d ion's spin.", "The remaining notes are on the crystal's structure and ground state.", "The crystal's structure is within 0.1 Å of space group C2/m.", "The gap in r²SCAN+U may be too narrow, but a U on Mo or W can also open a gap in a crystal that is really a metal.", "r²SCAN+U can choose the wrong magnetic order, or give one to a crystal that really has none."], "caution": "Some of these results are doubtful; see the notes after them.", "values": {"band_gap_eV": 0.83, "gap_type": null, "least_direct_gap_eV": null, "sizes_of_the_largest_moments_within_atomic_spheres_μB": {"Fe": 3.99, "Mo": 0.45, "O": 0.14}}, "structure": {"cell": {"a": 8.002, "b": 9.656, "c": 9.638, "alpha": 79.91, "beta": 65.49, "gamma": 65.61}, "sites": [["Sr", "2i", 0.0497, 0.0961, 0.3036], ["Sr", "2i", 0.1495, 0.298, 0.8979], ["Sr", "2i", 0.247, 0.5007, 0.4994], ["Sr", "2i", 0.3457, 0.703, 0.1032], ["Sr", "2i", 0.451, 0.9022, 0.6968], ["Mg", "2i", 0.2022, 0.3978, 0.1979], ["Fe", "1a", 0, 0, 0], ["Fe", "2i", 0.3999, 0.8046, 0.3998], ["Mo", "1d", 0.5, 0, 0], ["Mo", "2i", 0.0975, 0.2054, 0.5999], ["Mo", "2i", 0.3007, 0.5988, 0.7999], ["O", "2i", 0.0567, 0.6144, 0.2717], ["O", "2i", 0.0573, 0.6035, 0.8043], ["O", "2i", 0.0767, 0.0766, 0.7801], ["O", "2i", 0.1276, 0.32, 0.419], ["O", "2i", 0.1539, 0.795, 0.396], ["O", "2i", 0.1471, 0.7817, 0.9259], ["O", "2i", 0.255, 1.0133, 0.4737], ["O", "2i", 0.247, -0.0015, 0.0046], ["O", "2i", 0.2783, 0.4737, 0.9753], ["O", "2i", 0.3229, 0.7267, 0.6201], ["O", "2i", 0.3482, 0.2075, 0.5963], ["O", "2i", 0.3513, 0.1753, 0.1239], ["O", "2i", 0.4518, 0.4255, 0.6709], ["O", "2i", 0.4636, 0.3938, 0.2015], ["O", "2i", 0.4791, 0.8668, 0.1847]], "relaxed_in": "r²SCAN+U (U = 2.5 eV on Fe and 2.7 eV on Mo)", "starting_structure": "a calculated one from the Materials Project"}, "ground_state": {"method": "r²SCAN+U", "program": "dft", "energy_above_hull_meV_per_atom": 5, "band_gap_eV": 0.56, "magnetic_order": "antiferromagnetic"}, "notes_on_the_results": {"notes": ["Whether the gap is direct is left open, since the calculated cell, of 100 atoms, is nearly 10 copies of a smaller one, whose bands it folds together.", "HSE06 can hold up moments and open a false gap in a compound of a 4d or 5d metal that is really a metal, as many ruthenates and molybdates are.", "The remaining notes are on the crystal's structure and ground state.", "The crystal's relaxation moved far from the starting structure.", "In its magnetic order, a distortion shifts atoms by up to 0.02 Å, which is averaged out in the structure that is given."]}, "run_times": {"this_property": ["r²SCAN+U single point (100 atoms, 40 k-points, spin-polarised): 1.8 h on 32 vCPUs (Intel Xeon).", "HSE06 single point with band energies, 2 runs (100 atoms, 4 k-points, bands at 3 k-points, spin-polarised): 3.3 to 4.3 min each on 32 vCPUs (AMD EPYC).", "PBEsol+U single point (100 atoms, 4 k-points, spin-polarised): 70 s on 4 vCPUs (AMD EPYC 9R45).", "PBEsol+U single point (100 atoms, 4 k-points, spin-polarised): 25 s on 16 vCPUs (AMD EPYC).", "PBEsol+U search for the lowest filling of the orbitals (100 atoms, 4 k-points, spin-polarised, light settings): 8.9 min on 16 vCPUs (AMD EPYC).", "Together these used 65 vCPU-hours."]}}